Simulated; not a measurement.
{"formula": "CsRbAs2P", "space_group": "Fmmm", "property": "effective masses", "method": {"name": "r²SCAN+rVV10 without spin–orbit coupling or phonons, as the bare bands' conductivity masses, averaged over each edge's carriers at 300 K", "program": "The DFT code and BoltzTraP2 26.3.1", "known_error": "In our tests against HSE06 with spin–orbit coupling, r²SCAN's mean masses were 8% off for the electrons of 12 semiconductors and 13% off for the holes of nine, which were mostly too light."}, "notes": ["A carrier's mass is the harmonic mean over directions.", "The distance to the next band is the least at one k-point, among the states within 0.1 eV of the edge.", "Coordinates of k are in the reciprocal axes of the conventional cell."], "caution": "Some of these results are doubtful; see the notes after them.", "values": {"electron_mass_mₑ": 0.64, "electron_masses_by_direction_mₑ": {"along c": 0.4, "along b": 0.89, "along a": 0.96}, "electron_density_of_states_mass_mₑ": 1.0, "effective_density_of_conduction_states_at_300_K_per_cm3": 2.7e+19, "conduction_bottom_at": "near k = (0.25, 1, 0)", "distance_to_the_next_conduction_band_eV": 0.22, "hole_mass_mₑ": 0.67, "hole_masses_by_direction_mₑ": {"along b": 0.42, "along c": 0.89, "along a": 0.99}, "hole_density_of_states_mass_mₑ": 0.67, "effective_density_of_valence_states_at_300_K_per_cm3": 1.4e+19, "valence_top_at": "zone-boundary point k = (0, 1, 0)", "distance_to_the_next_valence_band_eV": 0.55}, "structure": {"cell": {"a": 8.833, "b": 10.144, "c": 15.893}, "sites": [["Cs", "8f", 0.25, 0.25, 0.25], ["Rb", "8h", 0, 0.237, 0], ["As", "16n", 0.2247, 0, 0.4247], ["P", "8i", 0, 0, 0.355]], "relaxed_in": "r²SCAN+rVV10", "starting_structure": "a calculated one from the Open Quantum Materials Database"}, "ground_state": {"method": "r²SCAN+rVV10", "program": "dft", "energy_above_hull_meV_per_atom": 19, "magnetic_order": "none"}, "notes_on_the_results": {"notes": ["HSE06 puts the conduction bottom at zone-boundary point k = (1, 0, 0), so the electrons' masses may differ from these.", "The remaining notes are on the crystal's structure and ground state.", "At its size, the gap in r²SCAN+rVV10 is typically 20 to 40% too narrow, by our tests, and can be under half the real one."]}, "run_times": {"this_property": ["r²SCAN+rVV10 single point with band energies, 6 runs (10 atoms, 75 k-points): from 7 s (bands at 33 k-points) to 17 s (bands at 253 k-points) on 16 vCPUs (Intel Xeon), summing to 74 s.", "BoltzTraP2, band interpolation and Boltzmann transport (10 atoms, 4 bands, 660 irreducible k-points): 10 s on 4 vCPUs (AMD EPYC).", "Together these used 20 vCPU-minutes."]}}